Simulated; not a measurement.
{"formula": "Co(ClO4)2", "space_group": "R-3", "property": "magnetic ground state among collinear orders", "method": {"name": "r²SCAN+rVV10", "program": "dft", "known_error": "On insulators without a U in our tests, it told rightly whether a magnet has a net moment or is an antiferromagnet in 124 of 135, missed measured ordered moments by 0.4 μB on average, and gave an order to 9 of 22 that really have none. Its competing phases and elements may have used one too. Put on one zero, their energies agreed within 0.13 meV per atom in nine of ten, but about one magnetic run in fifty ended in another state."}, "notes": ["The moments are spins alone, and a site's is that within a sphere whose radius is about 0.4 of its atom's shortest bond.", "Without a U, the gap in r²SCAN+rVV10 of a compound with moments on an open d shell can be several times too narrow."], "caution": "Some of these results are doubtful; see the notes after them.", "values": {"magnetic_order": "ferromagnetic", "kind_of_order_is_decided_in_this_method": false, "net_moment_μB_per_formula_unit": 3.0, "magnetisation_T": 0.25, "site_moments_μB": {"Co": 2.59}, "list_of_orders": [{"order": "spins opposed in none of the Co–Co pairs at 4.78 Å and all at 7.48 Å", "energy_meV_per_magnetic_atom": 0.0}, {"order": "parallel spins", "energy_meV_per_magnetic_atom": 0}, {"order": "spins opposed in 2/3 of the Co–Co pairs at 4.78 Å and 2/3 at 7.48 Å", "energy_meV_per_magnetic_atom": 1.3}, {"order": "spins opposed in 2/3 of the Co–Co pairs at 4.78 Å and half at 7.48 Å", "energy_meV_per_magnetic_atom": 1.3}]}, "structure": {"cell": {"a": 4.782, "c": 20.87}, "sites": [["Co", "3a", 0, 0, 0], ["Cl", "6c", 0, 0, 0.2506], ["O", "6c", 0, 0, 0.1832], ["O", "18f", 0.0122, 0.2928, 0.7247]], "relaxed_in": "r²SCAN+rVV10", "starting_structure": "a calculated one from the Materials Project"}, "ground_state": {"method": "r²SCAN+rVV10", "program": "dft", "energy_above_hull_meV_per_atom": 195}, "notes_on_the_results": {"notes": ["By their coarse meshes of k-points, the list's energies can be several meV off.", "The magnetic order is undecided, since the lowest states are too close to rank with confidence. One of them has opposed spins and no net moment, and the values are for another.", "This is the lowest state found from six collinear starts. The list's distances and energies, per Co, are from rougher runs with fewer k-points, on the structure relaxed from parallel spins. With the full k-points, and relaxed only where that promised a gain, the best other state lies within 0.1 meV per Co of it. In the rougher runs, an opposed order at +1.3 meV per Co has a gap in r²SCAN+rVV10 that is 0.08 eV wider than parallel spins'. The list leaves out further states, from +1.3 up."]}}